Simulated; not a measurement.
{"material": "HfRu on InGaP₂(110)", "family": "metallic compounds on III–V and II–VI semiconductors", "design": {"semiconductor": "InGaP2", "face": "(110)", "contact": "HfRu"}, "name": "HfRu on InGaP₂(110)", "semiconductor": "InGaP2", "semiconductor_face": "(110)", "contact": "HfRu", "contact_structure": "relaxed from COD 1538250", "contact_space_group": "Pm-3m", "spin": "none, so any magnetic order is left out", "terminating_element": null, "segregated_element": null, "method": "Periodic cells of alternating semiconductor and contact, each with two interfaces and its own orientation of the contact, which takes the strain. The learned potential PET-MAD chose each cell's endings and arrangement. Our DFT code then relaxed all but the semiconductor's middle in r²SCAN (PAW, 480 eV). A barrier joins r²SCAN's Fermi level to the bulk's HSE06 band edges through the electrostatic potential in that middle, with spin–orbit coupling in the valence edge. It and the interface energy are means of the cell's two interfaces. The interface energy is against the bulk semiconductor and the strained contact, whose strain energy is the learned potential's, at the chemical potentials given, which are in the middle of any range that is left free, and against the pure element for any added atoms. That with no reservoir has each cell at the potentials that favour it least, of those that the two crystals allow with the difference between the two mixed elements held as given. A relaxation has settled once its forces are under 0.12 eV/Å and the next step promises under 0.03 eV, or once they are under 0.35 eV/Å and two steps have gained under 0.03 eV.", "check_against_measurements": {"summary": "This method failed its comparison with measurements on such contacts. Against 47 published barriers of cleanly laid contacts on III–V crystals, nearly all pure metals and two on an antimony-covered face, it was 0.30 eV off (root mean square), and 0.19 eV too low on average. The difference between two contacts on one crystal was 0.22 eV off, which is worse than the 0.17 eV of predicting none, though the difference between two semiconductors under one metal did beat that. These compounds, the ordered alloys and interface energies are unchecked. So these values are this method's, and aren't known to be a real contact's.", "properties": {}}, "notes": ["every interface is clean and at 0 K; the search lets the outer 3 to 4 Å of each crystal mix, which for a reactive metal can take up most or all of the contact, as that may be only 11 Å thick", "the search is short and can miss the lowest arrangement, and the barriers have no image lowering or band bending", "the k-mesh is shifted to leave out the zone's centre, so states at a band's very edge aren't sampled; a negative barrier means that the Fermi level lies in the band, and its size is rough", "VASP supplied the band edges' small steps from the k-mesh to the true extrema, and the spin–orbit shift", "the two mixed elements' chemical potentials differ as the energies of formation of InP and GaP do, or as nearly as the contact allows", "InGaP₂ is an ordered crystal, which stands for the alloy with equal parts"], "caution": "Some of these results are doubtful; see the notes after them.", "electron_barrier_eV": 0.67, "hole_barrier_eV": 1.06, "hse06_band_gap_eV": 1.73, "interface_energy_J_per_m2": 0.85, "interface_energy_with_no_reservoir_J_per_m2": 1.33, "values_are": "means over the cells", "cells_without_a_result": 0, "barrier_standard_error_eV": 0.12, "barrier_standard_error_is": "from the difference between a cell's two interfaces", "chemical_potentials_against_the_elements_eV": {"In": -0.35, "Ga": -0.64, "P": -0.35, "Hf": -0.86, "Ru": -0.86}, "cells": [{"contact_face": "(111)", "contact_strains_percent": [1.1, 0.1], "area_angstrom2": 91.5, "formula": "Ga24Hf33In24P52Ru30", "electron_barrier_eV": 0.69, "hole_barrier_eV": 1.04, "interface_energy_J_per_m2": 0.88, "rough_electron_barriers_at_the_semiconductors_upper_and_lower_faces_from_the_field_in_its_middle_eV": [0.81, 0.58], "k_mesh": [4, 2, 1], "largest_force_eV_per_angstrom": 0.096, "relaxation_settled": true, "thickest_mixed_layer_angstrom": 0.3, "contact_atoms": 63, "contact_atoms_over_3.6_angstrom_from_the_semiconductors": 33, "structure_from_the_learned_potential": {"lattice_angstrom": [[-8.004, 0.0, 0.0], [-4.002, -11.427, 0.0], [-4.251, -1.099, 36.749]], "species": ["Ru", "Ru", "Ru", "Ru", "Ru", "Hf", "Hf", "Hf", "Hf", "Hf", "Ru", "Ru", "Ru", "Ru", "Ru", "In", "Hf", "Hf", "Hf", "Hf", "P", "P", "P", "P", "In", "P", "P", "P", "Ga", "Ga", "P", "Ga", "Ga", "In", "In", "In", "In", "P", "P", "P", "P", "Ga", "P", "Ga", "P", "Ga", "P", "Ga", "P", "P", "In", "P", "In", "P", "In", "P", "In", "Ga", "P", "Ga", "P", "Ga", "P", "Ga", "P", "P", "In", "P", "In", "P", "In", "P", "In", "Ga", "P", "Ga", "P", "Ga", "P", "Ga", "P", "P", "In", "P", "In", "P", "In", "P", "In", "Ga", "P", "Ga", "P", "Ga", "P", "Ga", "P", "P", "P", "P", "P", "In", "In", "In", "In", "Ga", "Ga", "Ga", "Ga", "P", "P", "P", "P", "In", "P", "P", "P", "Hf", "In", "Hf", "P", "Hf", "Hf", "Ru", "Ru", "Ru", "Ru", "Ru", "Hf", "Hf", "Hf", "Hf", "Hf", "Ru", "Ru", "Ru", "Ru", "Ru", "Hf", "Hf", "Hf", "Hf", "Hf", "Ru", "Ru", "Ru", "Ru", "Ru", "Hf", "Hf", "Hf", "Hf", "Hf", "Ru", "Ru", "Ru", "Ru", "Ru", "Hf", "Hf", "Hf", "Hf", "Hf"], "cartesian_positions_angstrom": [[-9.893, -9.906, -15.63], [-5.876, -7.613, -15.543], [-1.89, -0.764, -15.529], [-5.911, -3.024, -15.469], [-9.894, -5.341, -15.457], [-7.287, -9.878, -14.738], [-3.206, -3.005, -14.497], [-3.225, -7.671, -14.509], [-7.187, -0.735, -14.492], [-7.143, -5.382, -14.452], [-4.592, -9.91, -13.974], [-8.548, -7.662, -13.85], [-4.522, -0.717, -13.829], [-4.544, -5.247, -13.728], [-8.545, -3.076, -13.702], [-9.841, -9.844, -12.791], [-9.816, -5.474, -12.709], [-1.907, -0.222, -12.654], [-5.851, -3.186, -12.552], [-5.855, -8.239, -12.511], [-7.63, -6.566, -11.999], [-3.908, -6.752, -11.974], [-7.762, -1.515, -11.931], [-4.13, -1.441, -11.674], [-2.056, -2.871, -11.469], [-6.027, -10.039, -10.363], [-10.035, -10.062, -10.177], [-5.968, -4.255, -10.076], [-7.974, 0.025, -10.001], [-4.078, 0.084, -9.892], [-1.987, -4.63, -9.751], [-4.13, -5.712, -9.85], [-7.838, -5.675, -9.824], [-5.995, -8.674, -8.083], [-10.019, -8.596, -8.076], [-5.983, -2.823, -8.012], [-1.982, -2.804, -7.939], [-7.995, -1.267, -8.01], [-7.971, -7.1, -7.97], [-4.036, -7.088, -7.958], [-3.981, -1.269, -7.964], [-8.004, -5.714, -6.003], [-10.005, -10.119, -6.003], [-4.002, -5.714, -6.003], [-6.003, -10.119, -6.003], [-4.002, 0.0, -6.003], [-6.003, -4.406, -6.003], [0.0, 0.0, -6.003], [-2.001, -4.406, -6.003], [-8.004, -7.021, -4.002], [-10.005, -8.57, -4.002], [-4.002, -7.021, -4.002], [-6.003, -8.57, -4.002], [-4.002, -1.308, -4.002], [-6.003, -2.857, -4.002], [-8.004, -1.308, -4.002], [-2.001, -2.857, -4.002], [-8.004, -5.714, -2.001], [-10.005, -10.119, -2.001], [-4.002, -5.714, -2.001], [-6.003, -10.119, -2.001], [-4.002, 0.0, -2.001], [-6.003, -4.406, -2.001], [0.0, 0.0, -2.001], [-2.001, -4.406, -2.001], [-8.004, -7.021, 0.0], [-10.005, -8.57, 0.0], [-4.002, -7.021, 0.0], [-6.003, -8.57, 0.0], [-4.002, -1.308, 0.0], [-6.003, -2.857, 0.0], [-8.004, -1.308, 0.0], [-2.001, -2.857, 0.0], [-8.004, -5.714, 2.001], [-10.005, -10.119, 2.001], [-4.002, -5.714, 2.001], [-6.003, -10.119, 2.001], [-4.002, 0.0, 2.001], [-6.003, -4.406, 2.001], [0.0, 0.0, 2.001], [-2.001, -4.406, 2.001], [-8.004, -7.021, 4.002], [-10.005, -8.57, 4.002], [-4.002, -7.021, 4.002], [-6.003, -8.57, 4.002], [-4.002, -1.308, 4.002], [-6.003, -2.857, 4.002], [-8.004, -1.308, 4.002], [-2.001, -2.857, 4.002], [-8.004, -5.714, 6.003], [-10.005, -10.119, 6.003], [-4.002, -5.714, 6.003], [-6.003, -10.119, 6.003], [-4.002, 0.0, 6.003], [-6.003, -4.406, 6.003], [0.0, 0.0, 6.003], [-2.001, -4.406, 6.003], [-7.976, -7.079, 7.867], [-4.008, -6.986, 7.99], [-4.012, -1.373, 8.0], [-8.013, -1.282, 8.039], [-5.955, -8.556, 7.951], [-10.028, -8.554, 8.018], [-6.04, -2.898, 8.065], [-1.974, -2.904, 8.087], [-7.896, -5.838, 9.824], [-4.115, 0.048, 9.864], [-7.938, 0.144, 9.96], [-4.003, -5.762, 10.036], [-1.905, -4.595, 10.008], [-6.087, -10.093, 10.0], [-9.98, -9.911, 10.151], [-6.069, -4.339, 10.251], [-7.386, -8.148, 11.316], [-4.14, -7.414, 11.851], [-8.109, -0.944, 12.056], [-4.298, -0.762, 12.109], [-6.114, -2.515, 12.555], [-9.445, -4.049, 12.448], [-6.044, -5.814, 12.6], [-3.956, -4.163, 12.735], [-6.188, -10.835, 12.612], [-10.21, -8.898, 12.694], [-3.467, -6.277, 13.862], [-3.438, -2.104, 13.857], [-11.487, -10.878, 13.807], [-7.556, -8.758, 13.841], [-7.414, -4.18, 14.072], [-4.879, -8.591, 14.478], [-0.814, -1.888, 14.538], [-8.846, -11.08, 14.495], [-8.824, -6.432, 14.583], [-4.876, -4.148, 15.048], [-6.144, -11.018, 15.5], [-10.17, -8.687, 15.571], [-6.158, -1.835, 15.617], [-6.155, -6.452, 15.658], [-2.145, -4.164, 15.734], [-3.44, -1.824, 16.533], [-11.488, -10.976, 16.454], [-7.49, -8.733, 16.498], [-3.461, -6.478, 16.561], [-7.573, -4.15, 16.655], [-8.81, -10.99, 17.424], [-4.822, -8.728, 17.429], [-8.814, -6.463, 17.492], [-4.841, -4.158, 17.63], [-0.806, -1.828, 17.453], [-2.177, -4.164, 18.444], [-6.14, -1.849, 18.411], [-6.126, -10.985, 18.384], [-10.135, -8.719, 18.394], [-6.162, -6.446, 18.439], [-3.478, -1.873, 19.359], [-11.466, -10.994, 19.295], [-7.476, -8.7, 19.357], [-3.473, -6.435, 19.394], [-7.496, -4.159, 19.424], [-8.813, -6.438, 20.347], [-4.802, -4.145, 20.369], [-0.82, -1.881, 20.249], [-8.781, -11.004, 20.214], [-4.808, -8.685, 20.259]]}, "structure_relaxed_in_r2scan": {"lattice_angstrom": [[-8.004, 0.0, 0.0], [-4.002, -11.427, 0.0], [-4.266, -1.123, 36.736]], "species": ["Ru", "Ru", "Ru", "Ru", "Ru", "Hf", "Hf", "Hf", "Hf", "Hf", "Ru", "Ru", "Ru", "Ru", "Ru", "In", "Hf", "Hf", "Hf", "Hf", "P", "P", "P", "P", "In", "P", "P", "P", "Ga", "Ga", "P", "Ga", "Ga", "In", "In", "In", "In", "P", "P", "P", "P", "Ga", "P", "Ga", "P", "Ga", "P", "Ga", "P", "P", "In", "P", "In", "P", "In", "P", "In", "Ga", "P", "Ga", "P", "Ga", "P", "Ga", "P", "P", "In", "P", "In", "P", "In", "P", "In", "Ga", "P", "Ga", "P", "Ga", "P", "Ga", "P", "P", "In", "P", "In", "P", "In", "P", "In", "Ga", "P", "Ga", "P", "Ga", "P", "Ga", "P", "P", "P", "P", "P", "In", "In", "In", "In", "Ga", "Ga", "Ga", "Ga", "P", "P", "P", "P", "In", "P", "P", "P", "Hf", "In", "Hf", "P", "Hf", "Hf", "Ru", "Ru", "Ru", "Ru", "Ru", "Hf", "Hf", "Hf", "Hf", "Hf", "Ru", "Ru", "Ru", "Ru", "Ru", "Hf", "Hf", "Hf", "Hf", "Hf", "Ru", "Ru", "Ru", "Ru", "Ru", "Hf", "Hf", "Hf", "Hf", "Hf", "Ru", "Ru", "Ru", "Ru", "Ru", "Hf", "Hf", "Hf", "Hf", "Hf"], "cartesian_positions_angstrom": [[-9.899, -9.89, -15.648], [-5.891, -7.627, -15.577], [-1.892, -0.751, -15.551], [-5.906, -3.044, -15.492], [-9.888, -5.34, -15.486], [-7.294, -9.886, -14.719], [-3.214, -3.006, -14.515], [-3.236, -7.668, -14.529], [-7.189, -0.73, -14.504], [-7.149, -5.366, -14.508], [-4.581, -9.906, -13.973], [-8.558, -7.669, -13.871], [-4.537, -0.7, -13.847], [-4.575, -5.225, -13.734], [-8.57, -3.112, -13.71], [-9.865, -9.856, -12.77], [-9.826, -5.493, -12.73], [-1.921, -0.255, -12.658], [-5.862, -3.146, -12.562], [-5.854, -8.258, -12.488], [-7.628, -6.566, -12.019], [-3.894, -6.774, -11.981], [-7.802, -1.516, -11.912], [-4.136, -1.448, -11.669], [-2.082, -2.893, -11.456], [-6.014, -10.031, -10.352], [-10.048, -10.049, -10.165], [-5.97, -4.248, -10.097], [-7.982, 0.021, -9.992], [-4.082, 0.093, -9.903], [-1.98, -4.643, -9.746], [-4.133, -5.721, -9.874], [-7.832, -5.674, -9.831], [-5.989, -8.675, -8.087], [-10.016, -8.59, -8.075], [-5.983, -2.831, -8.025], [-1.986, -2.805, -7.952], [-7.995, -1.279, -8.0], [-7.966, -7.1, -7.966], [-4.035, -7.084, -7.954], [-3.985, -1.269, -7.968], [-8.004, -5.714, -6.003], [-10.005, -10.119, -6.003], [-4.002, -5.714, -6.003], [-6.003, -10.119, -6.003], [-4.002, 0.0, -6.003], [-6.003, -4.406, -6.003], [0.0, 0.0, -6.003], [-2.001, -4.406, -6.003], [-8.004, -7.021, -4.002], [-10.005, -8.57, -4.002], [-4.002, -7.021, -4.002], [-6.003, -8.57, -4.002], [-4.002, -1.308, -4.002], [-6.003, -2.857, -4.002], [-8.004, -1.308, -4.002], [-2.001, -2.857, -4.002], [-8.004, -5.714, -2.001], [-10.005, -10.119, -2.001], [-4.002, -5.714, -2.001], [-6.003, -10.119, -2.001], [-4.002, 0.0, -2.001], [-6.003, -4.406, -2.001], [0.0, 0.0, -2.001], [-2.001, -4.406, -2.001], [-8.004, -7.021, 0.0], [-10.005, -8.57, 0.0], [-4.002, -7.021, 0.0], [-6.003, -8.57, 0.0], [-4.002, -1.308, 0.0], [-6.003, -2.857, 0.0], [-8.004, -1.308, 0.0], [-2.001, -2.857, 0.0], [-8.004, -5.714, 2.001], [-10.005, -10.119, 2.001], [-4.002, -5.714, 2.001], [-6.003, -10.119, 2.001], [-4.002, 0.0, 2.001], [-6.003, -4.406, 2.001], [0.0, 0.0, 2.001], [-2.001, -4.406, 2.001], [-8.004, -7.021, 4.002], [-10.005, -8.57, 4.002], [-4.002, -7.021, 4.002], [-6.003, -8.57, 4.002], [-4.002, -1.308, 4.002], [-6.003, -2.857, 4.002], [-8.004, -1.308, 4.002], [-2.001, -2.857, 4.002], [-8.004, -5.714, 6.003], [-10.005, -10.119, 6.003], [-4.002, -5.714, 6.003], [-6.003, -10.119, 6.003], [-4.002, 0.0, 6.003], [-6.003, -4.406, 6.003], [0.0, 0.0, 6.003], [-2.001, -4.406, 6.003], [-7.977, -7.08, 7.869], [-4.006, -6.99, 7.988], [-4.018, -1.364, 7.992], [-8.017, -1.257, 8.042], [-5.962, -8.555, 7.952], [-10.024, -8.557, 8.027], [-6.051, -2.875, 8.053], [-1.971, -2.891, 8.09], [-7.837, -5.853, 9.853], [-4.126, 0.046, 9.876], [-7.931, 0.173, 9.989], [-3.974, -5.739, 10.03], [-1.864, -4.587, 9.997], [-6.108, -10.095, 9.995], [-9.971, -9.878, 10.179], [-6.028, -4.301, 10.213], [-7.228, -8.156, 11.37], [-4.177, -7.4, 11.796], [-8.106, -0.95, 12.047], [-4.303, -0.782, 12.128], [-6.107, -2.511, 12.577], [-9.401, -3.931, 12.401], [-6.042, -5.759, 12.537], [-3.928, -4.193, 12.732], [-6.185, -10.896, 12.657], [-10.185, -8.808, 12.726], [-3.447, -6.286, 13.884], [-3.398, -2.166, 13.886], [-11.451, -10.825, 13.812], [-7.584, -8.776, 13.88], [-7.421, -4.199, 14.074], [-4.897, -8.609, 14.511], [-0.785, -1.88, 14.584], [-8.858, -11.083, 14.508], [-8.808, -6.441, 14.614], [-4.88, -4.176, 15.056], [-6.164, -11.022, 15.52], [-10.178, -8.7, 15.603], [-6.148, -1.863, 15.66], [-6.161, -6.46, 15.71], [-2.132, -4.182, 15.752], [-3.449, -1.833, 16.543], [-11.496, -10.971, 16.455], [-7.514, -8.744, 16.525], [-3.463, -6.495, 16.573], [-7.571, -4.164, 16.672], [-8.832, -11.004, 17.441], [-4.839, -8.738, 17.44], [-8.822, -6.471, 17.512], [-4.831, -4.164, 17.637], [-0.82, -1.851, 17.458], [-2.181, -4.178, 18.451], [-6.157, -1.858, 18.405], [-6.148, -11.003, 18.358], [-10.158, -8.736, 18.389], [-6.164, -6.454, 18.437], [-3.49, -1.876, 19.347], [-11.504, -11.011, 19.267], [-7.493, -8.726, 19.337], [-3.489, -6.457, 19.368], [-7.497, -4.164, 19.404], [-8.817, -6.463, 20.323], [-4.812, -4.153, 20.356], [-0.839, -1.893, 20.221], [-8.812, -11.022, 20.193], [-4.83, -8.712, 20.222]]}}, {"contact_face": "(100)", "contact_strains_percent": [1.8, -4.4], "area_angstrom2": 91.5, "formula": "Ga26Hf44In25P58Ru36", "electron_barrier_eV": 0.57, "hole_barrier_eV": 1.16, "interface_energy_J_per_m2": 0.72, "rough_electron_barriers_at_the_semiconductors_upper_and_lower_faces_from_the_field_in_its_middle_eV": [0.17, 0.97], "k_mesh": [4, 2, 1], "largest_force_eV_per_angstrom": 0.045, "relaxation_settled": true, "thickest_mixed_layer_angstrom": 0.3, "contact_atoms": 80, "contact_atoms_over_3.6_angstrom_from_the_semiconductors": 48, "structure_from_the_learned_potential": {"lattice_angstrom": [[4.002, 5.714, 0.0], [-12.006, 5.714, 0.0], [5.818, -1.489, 41.527]], "species": ["Hf", "Hf", "Hf", "Hf", "Hf", "Hf", "Hf", "Hf", "Hf", "Ru", "Ru", "Ru", "Ru", "Ru", "Ru", "Ru", "Ru", "Ru", "Hf", "Hf", "Hf", "Hf", "Hf", "Hf", "Hf", "Hf", "Hf", "P", "P", "P", "P", "P", "P", "P", "Ga", "Ga", "In", "In", "In", "P", "In", "P", "P", "P", "P", "Ga", "P", "P", "Ga", "Ga", "Ga", "In", "In", "In", "In", "P", "P", "P", "P", "Ga", "P", "Ga", "P", "Ga", "P", "Ga", "P", "P", "In", "P", "In", "P", "In", "P", "In", "Ga", "P", "Ga", "P", "Ga", "P", "Ga", "P", "P", "In", "P", "In", "P", "In", "P", "In", "Ga", "P", "Ga", "P", "Ga", "P", "Ga", "P", "P", "In", "P", "In", "P", "In", "P", "In", "Ga", "P", "Ga", "P", "Ga", "P", "Ga", "P", "P", "P", "P", "P", "In", "In", "In", "In", "Ga", "Ga", "Ga", "Ga", "P", "P", "P", "P", "P", "P", "P", "P", "Hf", "Hf", "Hf", "Hf", "Hf", "Hf", "Hf", "Hf", "In", "Ru", "Ru", "Ru", "Ru", "Ru", "Ru", "Ru", "Ru", "Ru", "Hf", "Hf", "Hf", "Hf", "Hf", "Hf", "Hf", "Hf", "Hf", "Ru", "Ru", "Ru", "Ru", "Ru", "Ru", "Ru", "Ru", "Ru", "Hf", "Hf", "Hf", "Hf", "Hf", "Hf", "Hf", "Hf", "Hf", "Ru", "Ru", "Ru", "Ru", "Ru", "Ru", "Ru", "Ru", "Ru"], "cartesian_positions_angstrom": [[0.908, 1.862, -19.204], [1.354, 5.056, -19.198], [-7.531, 10.114, -19.18], [-7.968, 6.932, -19.109], [-1.755, 5.689, -19.082], [-4.413, 9.482, -19.077], [-4.86, 6.315, -19.049], [-5.298, 3.148, -19.039], [-2.194, 2.512, -19.078], [-9.322, 8.834, -17.629], [3.129, 6.305, -17.562], [-0.419, 3.769, -17.535], [-3.503, 4.413, -17.492], [-6.232, 8.215, -17.503], [-9.786, 5.682, -17.485], [-3.076, 7.586, -17.406], [-6.644, 5.053, -17.415], [0.042, 6.954, -17.418], [1.39, 5.012, -16.012], [0.848, 1.905, -15.968], [-7.668, 10.046, -15.882], [-1.833, 5.596, -15.789], [-4.535, 9.462, -15.762], [-7.992, 7.036, -15.695], [-5.103, 3.185, -15.701], [-4.836, 6.352, -15.652], [-2.001, 2.505, -15.412], [-9.925, 5.741, -14.805], [-6.694, 5.031, -14.781], [0.119, 6.763, -14.737], [-2.985, 7.66, -14.611], [-6.249, 8.26, -14.334], [-9.592, 8.965, -14.387], [-3.485, 4.453, -14.124], [-0.246, 4.063, -13.79], [-0.494, 0.546, -13.678], [-2.535, 8.855, -12.052], [-2.108, 2.431, -12.066], [-5.631, 9.018, -11.906], [-4.069, 4.15, -11.993], [-9.756, 8.785, -11.819], [-7.837, 10.48, -11.857], [-0.08, 4.066, -11.507], [-6.013, 7.014, -10.213], [-2.048, 7.065, -10.155], [-3.999, 5.717, -10.089], [-9.845, 7.021, -10.01], [1.96, 6.943, -9.879], [-0.074, 5.739, -9.876], [-7.938, 11.552, -9.822], [-7.964, 5.542, -10.06], [-2.002, 8.524, -8.05], [-5.98, 8.484, -8.078], [-2.052, 2.895, -7.983], [-9.958, 8.599, -7.995], [-4.044, 4.438, -8.05], [-7.989, 4.368, -7.997], [-7.934, 10.114, -7.96], [-0.019, 4.381, -7.942], [-8.004, 5.714, -6.003], [-6.003, 7.021, -6.003], [-4.002, 5.714, -6.003], [-2.001, 7.021, -6.003], [4.002, 5.714, -6.003], [-10.005, 7.021, -6.003], [0.0, 5.714, -6.003], [-2.001, 1.308, -6.003], [-8.004, 4.406, -4.002], [-6.003, 8.57, -4.002], [-4.002, 4.406, -4.002], [-6.003, 2.857, -4.002], [-8.004, 10.119, -4.002], [2.001, 2.857, -4.002], [0.0, 4.406, -4.002], [-2.001, 2.857, -4.002], [-8.004, 5.714, -2.001], [-6.003, 7.021, -2.001], [-4.002, 5.714, -2.001], [-2.001, 7.021, -2.001], [4.002, 5.714, -2.001], [-10.005, 7.021, -2.001], [0.0, 5.714, -2.001], [-2.001, 1.308, -2.001], [-8.004, 4.406, 0.0], [-6.003, 8.57, 0.0], [-4.002, 4.406, 0.0], [-6.003, 2.857, 0.0], [-8.004, 10.119, 0.0], [2.001, 2.857, 0.0], [0.0, 4.406, 0.0], [-2.001, 2.857, 0.0], [-8.004, 5.714, 2.001], [-6.003, 7.021, 2.001], [-4.002, 5.714, 2.001], [-2.001, 7.021, 2.001], [4.002, 5.714, 2.001], [-10.005, 7.021, 2.001], [0.0, 5.714, 2.001], [-2.001, 1.308, 2.001], [-8.004, 4.406, 4.002], [-6.003, 8.57, 4.002], [-4.002, 4.406, 4.002], [-6.003, 2.857, 4.002], [-8.004, 10.119, 4.002], [2.001, 2.857, 4.002], [0.0, 4.406, 4.002], [-2.001, 2.857, 4.002], [-8.004, 5.714, 6.003], [-6.003, 7.021, 6.003], [-4.002, 5.714, 6.003], [-2.001, 7.021, 6.003], [4.002, 5.714, 6.003], [-10.005, 7.021, 6.003], [0.0, 5.714, 6.003], [-2.001, 1.308, 6.003], [-0.058, 4.237, 7.867], [-7.958, 10.077, 7.89], [-8.003, 4.377, 7.93], [-4.004, 4.425, 8.001], [-1.978, 8.557, 8.058], [-5.985, 8.518, 8.062], [-9.956, 8.515, 8.101], [-2.074, 2.732, 8.084], [-8.282, 5.884, 9.693], [-0.147, 5.553, 9.753], [-3.957, 5.904, 9.829], [-8.523, 10.918, 9.973], [1.791, 6.84, 10.087], [-1.92, 7.05, 10.199], [-5.687, 7.498, 10.41], [-9.452, 8.65, 10.71], [-10.373, 5.402, 11.375], [-0.632, 3.622, 11.396], [-3.903, 4.077, 11.526], [-7.106, 4.625, 11.536], [-8.232, 6.822, 12.211], [-5.076, 9.122, 12.457], [-2.016, 5.49, 12.504], [0.745, 1.826, 12.543], [-2.511, 2.189, 12.518], [-1.794, 8.487, 12.525], [-5.235, 6.048, 12.545], [-8.161, 9.866, 12.676], [1.057, 4.947, 12.75], [-10.151, 5.452, 14.111], [-7.078, 4.782, 14.125], [-3.913, 4.168, 14.126], [-0.828, 3.567, 14.216], [-3.519, 7.325, 14.189], [-6.661, 7.974, 14.215], [-0.379, 6.765, 14.245], [2.809, 6.148, 14.287], [-9.712, 8.607, 14.371], [-8.383, 6.7, 15.8], [-4.848, 9.258, 15.793], [-2.147, 5.455, 15.835], [-2.582, 2.289, 15.855], [-1.724, 8.622, 15.818], [-5.276, 6.075, 15.816], [0.533, 1.653, 15.892], [0.969, 4.844, 15.914], [-7.927, 9.918, 15.908], [-10.156, 5.458, 17.506], [-6.607, 7.987, 17.477], [-7.054, 4.812, 17.442], [2.742, 6.101, 17.554], [-9.708, 8.639, 17.555], [-0.374, 6.728, 17.508], [-0.815, 3.557, 17.517], [-3.494, 7.354, 17.459], [-3.931, 4.182, 17.462], [-7.938, 9.903, 19.165], [-8.382, 6.73, 19.124], [-4.828, 9.26, 19.081], [0.961, 4.826, 19.182], [0.517, 1.654, 19.183], [-2.153, 5.458, 19.122], [-2.598, 2.282, 19.151], [-5.271, 6.09, 19.077], [-1.712, 8.626, 19.087], [-10.16, 5.47, 20.787], [-6.61, 7.996, 20.731], [-7.051, 4.822, 20.7], [2.736, 6.1, 20.817], [-9.715, 8.634, 20.795], [-0.376, 6.724, 20.762], [-0.82, 3.551, 20.801], [-3.492, 7.356, 20.701], [-3.931, 4.181, 20.742]]}, "structure_relaxed_in_r2scan": {"lattice_angstrom": [[4.002, 5.714, 0.0], [-12.006, 5.714, 0.0], [5.748, -1.523, 41.523]], "species": ["Hf", "Hf", "Hf", "Hf", "Hf", "Hf", "Hf", "Hf", "Hf", "Ru", "Ru", "Ru", "Ru", "Ru", "Ru", "Ru", "Ru", "Ru", "Hf", "Hf", "Hf", "Hf", "Hf", "Hf", "Hf", "Hf", "Hf", "P", "P", "P", "P", "P", "P", "P", "Ga", "Ga", "In", "In", "In", "P", "In", "P", "P", "P", "P", "Ga", "P", "P", "Ga", "Ga", "Ga", "In", "In", "In", "In", "P", "P", "P", "P", "Ga", "P", "Ga", "P", "Ga", "P", "Ga", "P", "P", "In", "P", "In", "P", "In", "P", "In", "Ga", "P", "Ga", "P", "Ga", "P", "Ga", "P", "P", "In", "P", "In", "P", "In", "P", "In", "Ga", "P", "Ga", "P", "Ga", "P", "Ga", "P", "P", "In", "P", "In", "P", "In", "P", "In", "Ga", "P", "Ga", "P", "Ga", "P", "Ga", "P", "P", "P", "P", "P", "In", "In", "In", "In", "Ga", "Ga", "Ga", "Ga", "P", "P", "P", "P", "P", "P", "P", "P", "Hf", "Hf", "Hf", "Hf", "Hf", "Hf", "Hf", "Hf", "In", "Ru", "Ru", "Ru", "Ru", "Ru", "Ru", "Ru", "Ru", "Ru", "Hf", "Hf", "Hf", "Hf", "Hf", "Hf", "Hf", "Hf", "Hf", "Ru", "Ru", "Ru", "Ru", "Ru", "Ru", "Ru", "Ru", "Ru", "Hf", "Hf", "Hf", "Hf", "Hf", "Hf", "Hf", "Hf", "Hf", "Ru", "Ru", "Ru", "Ru", "Ru", "Ru", "Ru", "Ru", "Ru"], "cartesian_positions_angstrom": [[0.901, 1.827, -19.21], [1.34, 5.01, -19.232], [-7.533, 10.081, -19.202], [-7.983, 6.899, -19.105], [-1.775, 5.639, -19.118], [-4.425, 9.449, -19.096], [-4.874, 6.27, -19.065], [-5.326, 3.104, -19.083], [-2.216, 2.461, -19.081], [-9.338, 8.829, -17.654], [3.131, 6.257, -17.618], [-0.42, 3.737, -17.566], [-3.508, 4.347, -17.538], [-6.243, 8.202, -17.558], [-9.788, 5.671, -17.537], [-3.094, 7.517, -17.492], [-6.652, 4.999, -17.493], [0.02, 6.874, -17.504], [1.428, 4.992, -16.085], [0.812, 1.875, -15.985], [-7.626, 10.011, -15.942], [-1.862, 5.543, -15.842], [-4.563, 9.421, -15.786], [-7.935, 7.023, -15.664], [-5.155, 3.101, -15.834], [-4.79, 6.355, -15.62], [-2.037, 2.443, -15.313], [-9.918, 5.729, -14.851], [-6.664, 4.976, -14.891], [0.09, 6.675, -14.78], [-2.947, 7.645, -14.452], [-6.207, 8.249, -14.21], [-9.55, 8.931, -14.441], [-3.542, 4.362, -14.222], [-0.134, 3.907, -13.915], [-0.64, 0.529, -13.703], [-2.431, 8.677, -12.072], [-2.108, 2.492, -12.102], [-5.5, 9.148, -11.833], [-4.09, 4.188, -11.995], [-9.702, 8.783, -11.832], [-7.809, 10.498, -11.899], [-0.034, 4.103, -11.618], [-6.033, 7.047, -10.228], [-2.055, 7.036, -10.089], [-4.043, 5.727, -10.089], [-9.886, 7.06, -9.988], [1.944, 6.987, -9.902], [-0.056, 5.728, -9.927], [-7.974, 11.578, -9.866], [-8.013, 5.597, -10.006], [-2.013, 8.541, -8.038], [-6.0, 8.48, -8.089], [-2.059, 2.901, -7.991], [-9.963, 8.621, -7.989], [-4.052, 4.443, -8.036], [-8.014, 4.365, -7.96], [-7.939, 10.139, -7.976], [-0.023, 4.394, -7.958], [-8.004, 5.714, -6.003], [-6.003, 7.021, -6.003], [-4.002, 5.714, -6.003], [-2.001, 7.021, -6.003], [4.002, 5.714, -6.003], [-10.005, 7.021, -6.003], [0.0, 5.714, -6.003], [-2.001, 1.308, -6.003], [-8.004, 4.406, -4.002], [-6.003, 8.57, -4.002], [-4.002, 4.406, -4.002], [-6.003, 2.857, -4.002], [-8.004, 10.119, -4.002], [2.001, 2.857, -4.002], [0.0, 4.406, -4.002], [-2.001, 2.857, -4.002], [-8.004, 5.714, -2.001], [-6.003, 7.021, -2.001], [-4.002, 5.714, -2.001], [-2.001, 7.021, -2.001], [4.002, 5.714, -2.001], [-10.005, 7.021, -2.001], [0.0, 5.714, -2.001], [-2.001, 1.308, -2.001], [-8.004, 4.406, 0.0], [-6.003, 8.57, 0.0], [-4.002, 4.406, 0.0], [-6.003, 2.857, 0.0], [-8.004, 10.119, 0.0], [2.001, 2.857, 0.0], [0.0, 4.406, 0.0], [-2.001, 2.857, 0.0], [-8.004, 5.714, 2.001], [-6.003, 7.021, 2.001], [-4.002, 5.714, 2.001], [-2.001, 7.021, 2.001], [4.002, 5.714, 2.001], [-10.005, 7.021, 2.001], [0.0, 5.714, 2.001], [-2.001, 1.308, 2.001], [-8.004, 4.406, 4.002], [-6.003, 8.57, 4.002], [-4.002, 4.406, 4.002], [-6.003, 2.857, 4.002], [-8.004, 10.119, 4.002], [2.001, 2.857, 4.002], [0.0, 4.406, 4.002], [-2.001, 2.857, 4.002], [-8.004, 5.714, 6.003], [-6.003, 7.021, 6.003], [-4.002, 5.714, 6.003], [-2.001, 7.021, 6.003], [4.002, 5.714, 6.003], [-10.005, 7.021, 6.003], [0.0, 5.714, 6.003], [-2.001, 1.308, 6.003], [-0.024, 4.226, 7.865], [-7.959, 10.135, 7.948], [-7.902, 4.595, 8.062], [-3.957, 4.365, 7.952], [-2.004, 8.587, 8.052], [-5.878, 8.7, 7.977], [-9.913, 8.514, 8.055], [-2.034, 2.694, 8.101], [-7.676, 6.281, 9.812], [-0.137, 5.541, 9.76], [-3.875, 5.802, 9.78], [-8.634, 10.804, 10.121], [1.785, 6.835, 10.098], [-1.916, 7.017, 10.161], [-5.562, 7.393, 10.185], [-9.216, 8.149, 10.567], [-10.509, 5.243, 11.463], [-0.665, 3.6, 11.35], [-3.972, 4.038, 11.545], [-7.255, 4.601, 11.568], [-8.528, 6.591, 12.512], [-5.163, 9.011, 12.452], [-2.099, 5.458, 12.507], [0.583, 1.717, 12.503], [-2.594, 2.156, 12.52], [-1.88, 8.446, 12.482], [-5.36, 6.01, 12.498], [-8.275, 9.635, 12.652], [1.011, 4.866, 12.725], [-10.331, 5.324, 14.182], [-7.18, 4.697, 14.166], [-4.0, 4.129, 14.148], [-0.898, 3.506, 14.223], [-3.605, 7.254, 14.169], [-6.755, 7.86, 14.22], [-0.462, 6.71, 14.224], [2.709, 6.086, 14.288], [-9.849, 8.489, 14.362], [-8.486, 6.606, 15.834], [-4.937, 9.166, 15.779], [-2.238, 5.398, 15.81], [-2.683, 2.232, 15.836], [-1.814, 8.562, 15.786], [-5.364, 5.997, 15.791], [0.42, 1.571, 15.894], [0.877, 4.776, 15.872], [-8.038, 9.812, 15.891], [-10.257, 5.374, 17.482], [-6.703, 7.906, 17.46], [-7.143, 4.732, 17.427], [2.644, 6.025, 17.519], [-9.811, 8.56, 17.527], [-0.461, 6.665, 17.474], [-0.91, 3.491, 17.489], [-3.584, 7.287, 17.434], [-4.02, 4.119, 17.438], [-8.033, 9.824, 19.14], [-8.477, 6.656, 19.115], [-4.918, 9.183, 19.062], [0.872, 4.755, 19.152], [0.424, 1.58, 19.155], [-2.237, 5.391, 19.104], [-2.685, 2.213, 19.126], [-5.361, 6.016, 19.06], [-1.797, 8.552, 19.065], [-10.247, 5.388, 20.742], [-6.7, 7.919, 20.701], [-7.137, 4.75, 20.67], [2.65, 6.029, 20.762], [-9.808, 8.558, 20.754], [-0.457, 6.65, 20.726], [-0.909, 3.484, 20.76], [-3.573, 7.278, 20.676], [-4.015, 4.116, 20.712]]}}, {"contact_face": "(210)", "contact_strains_percent": [1.5, -3.5], "area_angstrom2": 68.6, "formula": "Ga19Hf27In18P42Ru23", "electron_barrier_eV": 0.72, "hole_barrier_eV": 1.02, "interface_energy_J_per_m2": 0.81, "depth_of_the_deepest_atom_whose_bonding_differs_from_the_bulks_angstrom": 3.9, "k_mesh": [4, 4, 1], "largest_force_eV_per_angstrom": 0.117, "relaxation_settled": true, "thickest_mixed_layer_angstrom": 2.0, "contact_atoms": 50, "contact_atoms_over_3.6_angstrom_from_the_semiconductors": 23, "structure_from_the_learned_potential": {"lattice_angstrom": [[4.002, 5.714, 0.0], [-8.004, 5.714, 0.0], [2.548, -1.066, 38.507]], "species": ["Hf", "Hf", "Hf", "Ru", "Ru", "Ru", "Hf", "Hf", "Hf", "Ru", "P", "Ru", "Hf", "Hf", "P", "P", "P", "Hf", "P", "Ga", "P", "Ga", "In", "In", "P", "P", "P", "In", "Ga", "P", "Ga", "P", "Ga", "P", "P", "In", "P", "In", "P", "In", "Ga", "P", "Ga", "P", "Ga", "P", "P", "In", "P", "In", "P", "In", "Ga", "P", "Ga", "P", "Ga", "P", "P", "In", "P", "In", "P", "In", "Ga", "P", "Ga", "P", "Ga", "P", "P", "P", "P", "In", "In", "In", "Ga", "Ga", "Ga", "P", "P", "P", "P", "In", "P", "P", "In", "In", "Hf", "Ga", "Ga", "P", "Hf", "Hf", "P", "P", "Ru", "Ru", "Ru", "Hf", "Hf", "Hf", "Ru", "Ru", "Ru", "Hf", "Hf", "Hf", "Ru", "Ru", "Ru", "Hf", "Hf", "Hf", "Ru", "Ru", "Ru", "Hf", "Hf", "Hf", "Ru", "Ru", "Ru", "Hf", "Hf", "Hf", "Ru", "Ru", "Ru"], "cartesian_positions_angstrom": [[2.266, 4.438, -14.749], [-3.072, 8.249, -14.729], [-0.384, 6.391, -14.707], [-3.234, 10.892, -13.967], [-0.576, 9.04, -13.919], [2.187, 7.069, -13.91], [-2.025, 4.119, -13.404], [-4.685, 6.071, -13.261], [0.891, 2.227, -13.239], [-2.164, 6.712, -12.612], [-4.486, 8.744, -12.495], [0.361, 4.883, -12.556], [2.828, 5.394, -11.738], [0.505, 7.563, -11.697], [-0.882, 2.785, -11.585], [-6.686, 6.022, -11.597], [-3.786, 4.397, -11.603], [-2.152, 9.274, -11.533], [-1.613, 7.138, -10.183], [-0.065, 5.302, -10.092], [-1.586, 1.554, -9.886], [-7.367, 6.339, -9.306], [-6.076, 8.413, -8.134], [-1.871, 8.622, -7.963], [-4.047, 4.636, -8.112], [-4.005, 10.068, -8.058], [0.028, 4.386, -7.959], [-2.149, 3.075, -7.814], [-4.002, 5.714, -6.003], [-2.001, 7.021, -6.003], [4.002, 5.714, -6.003], [-6.003, 7.021, -6.003], [0.0, 5.714, -6.003], [2.001, 7.021, -6.003], [-4.002, 4.406, -4.002], [-2.001, 8.57, -4.002], [-4.002, 10.119, -4.002], [2.001, 2.857, -4.002], [0.0, 4.406, -4.002], [-2.001, 2.857, -4.002], [-4.002, 5.714, -2.001], [-2.001, 7.021, -2.001], [4.002, 5.714, -2.001], [-6.003, 7.021, -2.001], [0.0, 5.714, -2.001], [2.001, 7.021, -2.001], [-4.002, 4.406, 0.0], [-2.001, 8.57, 0.0], [-4.002, 10.119, 0.0], [2.001, 2.857, 0.0], [0.0, 4.406, 0.0], [-2.001, 2.857, 0.0], [-4.002, 5.714, 2.001], [-2.001, 7.021, 2.001], [4.002, 5.714, 2.001], [-6.003, 7.021, 2.001], [0.0, 5.714, 2.001], [2.001, 7.021, 2.001], [-4.002, 4.406, 4.002], [-2.001, 8.57, 4.002], [-4.002, 10.119, 4.002], [2.001, 2.857, 4.002], [0.0, 4.406, 4.002], [-2.001, 2.857, 4.002], [-4.002, 5.714, 6.003], [-2.001, 7.021, 6.003], [4.002, 5.714, 6.003], [-6.003, 7.021, 6.003], [0.0, 5.714, 6.003], [2.001, 7.021, 6.003], [0.033, 4.369, 7.967], [-4.03, 10.084, 7.97], [-4.022, 4.427, 8.006], [-2.008, 2.9, 7.971], [-2.011, 8.583, 7.971], [-6.003, 8.484, 8.104], [0.083, 5.687, 9.905], [-4.041, 11.389, 9.939], [-4.048, 5.743, 9.981], [2.021, 7.044, 9.946], [-1.958, 6.947, 9.94], [-6.076, 6.983, 10.214], [-4.19, 9.869, 11.742], [-2.039, 8.619, 11.783], [-3.871, 4.429, 11.972], [0.122, 4.552, 11.979], [-2.086, 2.418, 12.206], [-6.178, 8.262, 12.564], [-1.81, 5.269, 13.523], [1.03, 5.838, 13.907], [-4.611, 10.403, 13.974], [-2.007, 7.845, 14.223], [-4.886, 4.574, 14.42], [-0.703, 2.11, 14.821], [-6.837, 6.044, 14.987], [-2.749, 3.825, 15.542], [-5.873, 8.326, 15.564], [-3.024, 6.3, 15.777], [-0.468, 4.579, 15.822], [-0.373, 7.321, 16.187], [-3.155, 9.153, 16.298], [2.185, 5.299, 16.418], [-1.926, 2.313, 17.234], [-4.572, 4.155, 17.215], [-7.328, 6.122, 17.258], [-4.777, 6.838, 17.761], [0.596, 3.038, 17.872], [-2.058, 5.023, 17.969], [-2.22, 7.647, 18.57], [-4.882, 9.506, 18.582], [0.48, 5.735, 18.618], [-2.359, 10.269, 19.338], [2.971, 6.457, 19.393], [0.294, 8.362, 19.364], [-3.849, 5.319, 20.088], [-6.502, 7.221, 20.101], [-1.155, 3.413, 20.123], [-3.981, 7.959, 20.783], [1.366, 4.164, 20.831], [-1.309, 6.078, 20.839], [-1.453, 8.722, 21.58], [-4.103, 10.623, 21.593], [1.22, 6.832, 21.604], [-5.583, 5.674, 22.314], [-0.24, 1.861, 22.281], [-2.927, 3.768, 22.301], [-3.085, 6.396, 22.961], [-5.702, 8.318, 23.039], [-0.416, 4.54, 23.027]]}, "structure_relaxed_in_r2scan": {"lattice_angstrom": [[4.002, 5.714, 0.0], [-8.004, 5.714, 0.0], [2.566, -1.097, 38.495]], "species": ["Hf", "Hf", "Hf", "Ru", "Ru", "Ru", "Hf", "Hf", "Hf", "Ru", "P", "Ru", "Hf", "Hf", "P", "P", "P", "Hf", "P", "Ga", "P", "Ga", "In", "In", "P", "P", "P", "In", "Ga", "P", "Ga", "P", "Ga", "P", "P", "In", "P", "In", "P", "In", "Ga", "P", "Ga", "P", "Ga", "P", "P", "In", "P", "In", "P", "In", "Ga", "P", "Ga", "P", "Ga", "P", "P", "In", "P", "In", "P", "In", "Ga", "P", "Ga", "P", "Ga", "P", "P", "P", "P", "In", "In", "In", "Ga", "Ga", "Ga", "P", "P", "P", "P", "In", "P", "P", "In", "In", "Hf", "Ga", "Ga", "P", "Hf", "Hf", "P", "P", "Ru", "Ru", "Ru", "Hf", "Hf", "Hf", "Ru", "Ru", "Ru", "Hf", "Hf", "Hf", "Ru", "Ru", "Ru", "Hf", "Hf", "Hf", "Ru", "Ru", "Ru", "Hf", "Hf", "Hf", "Ru", "Ru", "Ru", "Hf", "Hf", "Hf", "Ru", "Ru", "Ru"], "cartesian_positions_angstrom": [[2.268, 4.477, -14.77], [-3.06, 8.282, -14.736], [-0.385, 6.427, -14.701], [-3.274, 10.873, -13.95], [-0.564, 9.064, -13.965], [2.176, 7.104, -13.943], [-2.022, 4.134, -13.394], [-4.698, 6.085, -13.259], [0.947, 2.289, -13.203], [-2.22, 6.71, -12.602], [-4.503, 8.73, -12.481], [0.339, 4.899, -12.564], [2.785, 5.397, -11.772], [0.462, 7.596, -11.689], [-0.978, 2.605, -11.659], [-6.715, 6.035, -11.605], [-3.775, 4.409, -11.596], [-2.136, 9.291, -11.573], [-1.661, 7.14, -10.186], [-0.065, 5.351, -10.092], [-1.632, 1.502, -9.876], [-7.358, 6.35, -9.32], [-6.058, 8.422, -8.142], [-1.883, 8.627, -7.969], [-4.052, 4.637, -8.112], [-3.996, 10.084, -8.071], [0.038, 4.393, -7.965], [-2.138, 3.088, -7.82], [-4.002, 5.714, -6.003], [-2.001, 7.021, -6.003], [4.002, 5.714, -6.003], [-6.003, 7.021, -6.003], [0.0, 5.714, -6.003], [2.001, 7.021, -6.003], [-4.002, 4.406, -4.002], [-2.001, 8.57, -4.002], [-4.002, 10.119, -4.002], [2.001, 2.857, -4.002], [0.0, 4.406, -4.002], [-2.001, 2.857, -4.002], [-4.002, 5.714, -2.001], [-2.001, 7.021, -2.001], [4.002, 5.714, -2.001], [-6.003, 7.021, -2.001], [0.0, 5.714, -2.001], [2.001, 7.021, -2.001], [-4.002, 4.406, 0.0], [-2.001, 8.57, 0.0], [-4.002, 10.119, 0.0], [2.001, 2.857, 0.0], [0.0, 4.406, 0.0], [-2.001, 2.857, 0.0], [-4.002, 5.714, 2.001], [-2.001, 7.021, 2.001], [4.002, 5.714, 2.001], [-6.003, 7.021, 2.001], [0.0, 5.714, 2.001], [2.001, 7.021, 2.001], [-4.002, 4.406, 4.002], [-2.001, 8.57, 4.002], [-4.002, 10.119, 4.002], [2.001, 2.857, 4.002], [0.0, 4.406, 4.002], [-2.001, 2.857, 4.002], [-4.002, 5.714, 6.003], [-2.001, 7.021, 6.003], [4.002, 5.714, 6.003], [-6.003, 7.021, 6.003], [0.0, 5.714, 6.003], [2.001, 7.021, 6.003], [0.041, 4.388, 7.967], [-4.041, 10.076, 7.96], [-4.015, 4.423, 8.002], [-1.992, 2.91, 7.971], [-2.014, 8.586, 7.979], [-6.015, 8.476, 8.105], [0.09, 5.741, 9.904], [-4.052, 11.353, 9.949], [-4.043, 5.728, 10.002], [2.048, 7.063, 9.934], [-1.97, 6.968, 9.935], [-6.081, 6.956, 10.176], [-4.23, 9.811, 11.745], [-2.04, 8.598, 11.819], [-3.857, 4.417, 12.006], [0.162, 4.728, 12.024], [-2.04, 2.437, 12.199], [-6.376, 8.258, 12.48], [-1.799, 5.243, 13.591], [1.009, 5.969, 13.924], [-4.664, 10.355, 13.958], [-2.039, 7.858, 14.271], [-4.939, 4.579, 14.444], [-0.691, 2.13, 14.79], [-6.9, 6.042, 14.996], [-2.769, 3.828, 15.6], [-5.841, 8.342, 15.706], [-3.054, 6.28, 15.826], [-0.439, 4.56, 15.826], [-0.361, 7.321, 16.18], [-3.174, 9.115, 16.349], [2.187, 5.312, 16.422], [-1.927, 2.312, 17.252], [-4.559, 4.146, 17.243], [-7.304, 6.111, 17.298], [-4.767, 6.83, 17.807], [0.607, 3.034, 17.886], [-2.027, 5.026, 17.972], [-2.223, 7.641, 18.619], [-4.873, 9.509, 18.629], [0.497, 5.722, 18.65], [-2.35, 10.267, 19.362], [2.986, 6.458, 19.392], [0.304, 8.363, 19.357], [-3.831, 5.313, 20.114], [-6.493, 7.217, 20.131], [-1.148, 3.414, 20.138], [-3.971, 7.955, 20.783], [1.378, 4.164, 20.832], [-1.289, 6.078, 20.83], [-1.432, 8.729, 21.57], [-4.091, 10.632, 21.592], [1.244, 6.833, 21.6], [-5.56, 5.687, 22.333], [-0.227, 1.87, 22.276], [-2.905, 3.774, 22.298], [-3.053, 6.418, 22.973], [-5.696, 8.34, 23.017], [-0.378, 4.54, 23.004]]}}, {"contact_face": "(110)", "contact_strains_percent": [2.1, 1.1], "area_angstrom2": 45.7, "formula": "Ga14Hf18In13P29Ru18", "electron_barrier_eV": 0.71, "hole_barrier_eV": 1.03, "interface_energy_J_per_m2": 1.0, "rough_electron_barriers_at_the_semiconductors_upper_and_lower_faces_from_the_field_in_its_middle_eV": [0.47, 0.94], "k_mesh": [6, 4, 1], "largest_force_eV_per_angstrom": 0.114, "relaxation_settled": true, "thickest_mixed_layer_angstrom": 0.0, "contact_atoms": 36, "contact_atoms_over_3.6_angstrom_from_the_semiconductors": 24, "structure_from_the_learned_potential": {"lattice_angstrom": [[0.0, 5.714, 0.0], [-8.004, 0.0, 0.0], [-3.666, 1.236, 40.795]], "species": ["Hf", "Hf", "Hf", "Ru", "Ru", "Ru", "Ru", "Ru", "Ru", "Hf", "Hf", "Hf", "P", "P", "P", "In", "P", "Ga", "Ga", "In", "In", "P", "P", "Ga", "P", "Ga", "P", "P", "In", "P", "In", "Ga", "P", "Ga", "P", "P", "In", "P", "In", "Ga", "P", "Ga", "P", "P", "In", "P", "In", "Ga", "P", "Ga", "P", "P", "P", "In", "In", "Ga", "Ga", "P", "P", "P", "P", "In", "In", "Ga", "Ga", "P", "P", "P", "Hf", "Hf", "Hf", "Ru", "Ru", "Ru", "Ru", "Ru", "Ru", "Hf", "Hf", "Hf", "Ru", "Ru", "Ru", "Hf", "Hf", "Hf", "Ru", "Ru", "Ru", "Hf", "Hf", "Hf"], "cartesian_positions_angstrom": [[-2.959, 3.823, -15.511], [-5.654, 1.944, -15.497], [-0.316, 5.811, -15.477], [-2.995, 1.001, -15.484], [-0.309, 2.921, -15.465], [-5.642, 4.8, -15.454], [-1.706, 4.849, -13.394], [-4.232, 2.872, -13.306], [-6.95, 1.039, -13.274], [-7.0, 3.855, -13.222], [-4.334, 5.808, -13.181], [-1.611, 1.812, -12.849], [-3.108, 3.969, -11.633], [-0.943, 3.856, -11.373], [-6.278, 5.475, -11.219], [-5.714, 2.342, -10.963], [-1.997, 1.263, -10.137], [-3.856, 5.491, -9.954], [-0.238, 5.478, -9.805], [-5.97, 2.741, -8.152], [-2.011, 2.782, -8.063], [-4.023, 4.358, -7.922], [-7.972, 4.286, -7.845], [-4.002, 0.0, -6.003], [-6.003, 1.308, -6.003], [0.0, 0.0, -6.003], [-2.001, 1.308, -6.003], [-4.002, 4.406, -4.002], [-6.003, 2.857, -4.002], [0.0, 4.406, -4.002], [-2.001, 2.857, -4.002], [-4.002, 0.0, -2.001], [-6.003, 1.308, -2.001], [0.0, 0.0, -2.001], [-2.001, 1.308, -2.001], [-4.002, 4.406, 0.0], [-6.003, 2.857, 0.0], [0.0, 4.406, 0.0], [-2.001, 2.857, 0.0], [-4.002, 0.0, 2.001], [-6.003, 1.308, 2.001], [0.0, 0.0, 2.001], [-2.001, 1.308, 2.001], [-4.002, 4.406, 4.002], [-6.003, 2.857, 4.002], [0.0, 4.406, 4.002], [-2.001, 2.857, 4.002], [-4.002, 0.0, 6.003], [-6.003, 1.308, 6.003], [0.0, 0.0, 6.003], [-2.001, 1.308, 6.003], [-4.017, 4.385, 7.979], [-8.0, 4.391, 7.992], [-2.002, 2.858, 8.001], [-6.014, 2.826, 8.029], [-4.003, 5.72, 9.922], [-0.012, 5.686, 9.967], [-2.002, 1.281, 10.002], [-6.02, 1.283, 10.068], [-4.004, 4.366, 11.847], [-0.07, 4.345, 11.946], [-2.043, 2.788, 12.024], [-6.037, 2.829, 12.113], [-3.985, 5.368, 13.953], [-0.3, 5.501, 13.957], [-2.12, 1.37, 14.185], [-6.172, 1.047, 14.195], [-5.36, 3.3, 14.713], [-1.316, 3.19, 16.108], [-3.967, 1.328, 16.13], [-6.633, 5.075, 16.221], [-1.268, 0.294, 16.298], [-3.925, 4.167, 16.316], [-6.653, 2.218, 16.339], [-2.631, 2.25, 18.436], [-7.978, 4.12, 18.473], [-5.302, 0.333, 18.483], [-2.624, 5.112, 18.48], [-7.996, 1.27, 18.5], [-5.296, 3.18, 18.536], [-1.31, 0.334, 20.765], [-6.643, 2.239, 20.777], [-3.967, 4.136, 20.775], [-1.308, 3.191, 20.765], [-6.642, 5.094, 20.77], [-3.972, 1.278, 20.768], [-7.983, 4.139, 23.017], [-5.305, 0.331, 23.022], [-2.64, 2.237, 23.028], [-7.972, 1.283, 23.041], [-5.308, 3.184, 23.039], [-2.646, 5.097, 23.043]]}, "structure_relaxed_in_r2scan": {"lattice_angstrom": [[0.0, 5.714, 0.0], [-8.004, 0.0, 0.0], [-3.684, 1.238, 40.816]], "species": ["Hf", "Hf", "Hf", "Ru", "Ru", "Ru", "Ru", "Ru", "Ru", "Hf", "Hf", "Hf", "P", "P", "P", "In", "P", "Ga", "Ga", "In", "In", "P", "P", "Ga", "P", "Ga", "P", "P", "In", "P", "In", "Ga", "P", "Ga", "P", "P", "In", "P", "In", "Ga", "P", "Ga", "P", "P", "In", "P", "In", "Ga", "P", "Ga", "P", "P", "P", "In", "In", "Ga", "Ga", "P", "P", "P", "P", "In", "In", "Ga", "Ga", "P", "P", "P", "Hf", "Hf", "Hf", "Ru", "Ru", "Ru", "Ru", "Ru", "Ru", "Hf", "Hf", "Hf", "Ru", "Ru", "Ru", "Hf", "Hf", "Hf", "Ru", "Ru", "Ru", "Hf", "Hf", "Hf"], "cartesian_positions_angstrom": [[-2.93, 3.824, -15.514], [-5.634, 1.945, -15.538], [-0.299, 5.824, -15.498], [-2.967, 0.995, -15.506], [-0.274, 2.923, -15.497], [-5.618, 4.801, -15.501], [-1.713, 4.898, -13.386], [-4.212, 2.874, -13.313], [-6.92, 1.081, -13.271], [-6.996, 3.873, -13.279], [-4.313, 5.827, -13.24], [-1.57, 1.816, -12.855], [-3.121, 3.97, -11.648], [-0.931, 3.845, -11.391], [-6.224, 5.475, -11.185], [-5.769, 2.393, -10.978], [-2.03, 1.233, -10.146], [-3.882, 5.458, -9.949], [-0.226, 5.474, -9.806], [-6.0, 2.733, -8.162], [-2.033, 2.771, -8.081], [-4.043, 4.341, -7.906], [-8.001, 4.277, -7.836], [-4.002, 0.0, -6.003], [-6.003, 1.308, -6.003], [0.0, 0.0, -6.003], [-2.001, 1.308, -6.003], [-4.002, 4.406, -4.002], [-6.003, 2.857, -4.002], [0.0, 4.406, -4.002], [-2.001, 2.857, -4.002], [-4.002, 0.0, -2.001], [-6.003, 1.308, -2.001], [0.0, 0.0, -2.001], [-2.001, 1.308, -2.001], [-4.002, 4.406, 0.0], [-6.003, 2.857, 0.0], [0.0, 4.406, 0.0], [-2.001, 2.857, 0.0], [-4.002, 0.0, 2.001], [-6.003, 1.308, 2.001], [0.0, 0.0, 2.001], [-2.001, 1.308, 2.001], [-4.002, 4.406, 4.002], [-6.003, 2.857, 4.002], [0.0, 4.406, 4.002], [-2.001, 2.857, 4.002], [-4.002, 0.0, 6.003], [-6.003, 1.308, 6.003], [0.0, 0.0, 6.003], [-2.001, 1.308, 6.003], [-4.014, 4.383, 7.974], [-8.001, 4.39, 7.987], [-2.0, 2.852, 8.012], [-6.012, 2.826, 8.033], [-4.005, 5.71, 9.932], [-0.013, 5.679, 9.975], [-2.006, 1.277, 10.012], [-6.02, 1.277, 10.054], [-4.031, 4.358, 11.856], [-0.076, 4.334, 11.948], [-2.055, 2.794, 12.031], [-6.052, 2.814, 12.104], [-4.061, 5.411, 13.952], [-0.327, 5.49, 13.965], [-2.143, 1.362, 14.184], [-6.25, 1.078, 14.161], [-5.298, 3.286, 14.742], [-1.289, 3.195, 16.143], [-3.959, 1.345, 16.167], [-6.621, 5.095, 16.222], [-1.235, 0.275, 16.303], [-3.902, 4.202, 16.328], [-6.666, 2.243, 16.333], [-2.626, 2.249, 18.45], [-7.962, 4.133, 18.474], [-5.298, 0.347, 18.508], [-2.624, 5.123, 18.505], [-7.985, 1.274, 18.517], [-5.297, 3.192, 18.552], [-1.3, 0.338, 20.772], [-6.638, 2.244, 20.77], [-3.959, 4.142, 20.775], [-1.302, 3.199, 20.77], [-6.634, 5.103, 20.772], [-3.962, 1.285, 20.774], [-7.972, 4.149, 23.021], [-5.295, 0.341, 23.027], [-2.632, 2.242, 23.024], [-7.957, 1.287, 23.053], [-5.306, 3.196, 23.047], [-2.636, 5.109, 23.057]]}}], "notes_on_the_results": {"notes": ["in cells 1, 2, 3 and 4 the two interfaces together are rich in the semiconductor's anions, as the search could choose among a face's endings and add atoms; a real contact with fewer to draw on could have another barrier", "in 1 of its 4 cells the two crystals have mixed, so the interface isn't abrupt: the barrier there is that of the mixed layer found, and not of the contact's own crystal and face, and the interface energy includes the heat of that reaction, as far as this thin cell and short search let it go", "the search could add or remove atoms at the chemical potentials given, as if from a reservoir, and the interface energy includes what that gained; had the two crystals been their only source, with pure elements left over or the alloy's proportions shifted, the same cells would give 1.33 J/m², or less if those elements reacted in turn"]}, "run_times": ["structure search with the learned potential PET-MAD, 5 runs (92 to 189 atoms): 492 to 1,029 s each on 16 vCPUs (AMD EPYC).", "r²SCAN relaxation in our DFT code, 4 runs (92 to 189 atoms): 64 to 994 s each on 16 vCPUs (AMD EPYC, Intel Xeon).", "r²SCAN single point in our DFT code (163 atoms): 1,858 s on 16 vCPUs (AMD EPYC).", "r²SCAN single point in our DFT code (189 atoms): 161 s on 60 vCPUs (AMD EPYC).", "r²SCAN single point in our DFT code, 2 runs (92 to 129 atoms): 141 to 353 s each on 16 vCPUs (AMD EPYC)."]}